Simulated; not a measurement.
{"reaction": "Zr(CF3)(NMe2)3 → Zr(NMe2)3 + CF3", "what": "Loss of CF3 from tris(dimethylamido)(trifluoromethyl)zirconium as a radical, in the gas", "ligands": {"CF3": "trifluoromethyl", "NMe2": "dimethylamido"}, "about": "Each species is calculated as one uncharged molecule in vacuum, in its lowest form found, whatever its form in a real solid, liquid or vapour. Molecules are chosen to fill series, and some have never been made.", "series": ["Loss of CF3 from M(CF3)(NMe2)3 as a radical, in the gas", "Loss of X from Zr(NMe2)3X as a radical, in the gas", "Loss of CF3 from Zr(CF3)Z3 as a radical, in the gas"], "method": {"program": "The DFT code, in Gaussian basis sets, with all electrons and scalar relativity (X2C).", "structures": "Shapes, conformers and spins were searched with the learned potential OrbMol-v2. The lowest few of each spin were then relaxed in PBE0-D3(BJ), which also gave the harmonic vibrations. That used x2c-TZVPPall on C and H, and the energies' basis on other atoms.", "energies": "Single points on those structures, each with a search for lower electronic states, in x2c-TZVPPall (quadruple zeta from K on) with added diffuse functions, and with no counterpoise correction. Open shells are unrestricted, and so is a singlet where that lowers it. Each species has the spin that is lowest in ωB97M-V, which is the main method. ωB97M(2) is a double hybrid. Its second-order term can fail badly for a partly filled d shell, above all in the first row.", "CCSD(T)": "On restricted Hartree–Fock orbitals, in x2c-TZVPPall, plus MP2's change on going to x2c-QZVPPall with added diffuse functions. Hf to Hg instead have cc-pwCVTZ-PP and cc-pwCVQZ-PP, with core potentials. The valence is correlated, with any shells just under it, and the rest is frozen. It isn't extrapolated to a complete basis.", "thermal_terms": "An ideal gas at 1 bar, of rigid rotors with PBE0-D3(BJ)'s unscaled harmonic vibrations. The entropy of modes under about 100 cm⁻¹ is damped by Grimme's formula. Only one conformer counts, so entropies and free energies of floppy molecules are rough. All the methods share these terms, and the spin–orbit shift.", "charges_and_bond_orders": "Intrinsic charges and spin populations come from the DFT code's own form of intrinsic atomic orbitals, and bond orders are Wiberg–Mayer indices in similar orbitals.", "spin_orbit_coupling": "Its shift is that of self-consistent two-component PBE0, in a triple-zeta basis with spin–orbit core potentials on heavy atoms. A light degenerate radical has its first-order lowering instead, and a free F, Cl or Br atom has its hydride's shift plus that lowering (an atom's from the DFT code's built-in PBE atom)."}, "check_against_measurements": "This reaction counts as unchecked, as the check had too few cases like it. On 30 measured transition metals' bond enthalpies (nearly all to F, Cl or methyl, and none of them to Zr or Hf), ωB97M-V is off by a mean of 18 kJ/mol (4.8%), and passes the marks that were set beforehand.", "check_of_the_search": "Of 139 random reactions that were searched again, with 2.5 times the effort and other random starts, 0 of 263 species and 2 of 32 saddles came out over 4 kJ/mol lower. The largest fall in a barrier was 41 kJ/mol (13%). The reaction enthalpies moved by a mean of 0.1 kJ/mol (0.04%). That leaves out 1 whose repeat hadn't ended.", "products_less_reactants": {"enthalpy_at_298_K_kJ_per_mol": {"ωB97M-V": 348.7, "PBE0-D3(BJ)": 317.8, "r²SCAN-D4": 314.6, "ωB97M(2)": 342.7, "CCSD(T)": 339.9}, "agreement": "The 5 values agree on its sign. They span 34 kJ/mol, or 10% of ωB97M-V's.", "its_parts_kJ_per_mol": {"ωB97M-V electronic energy": 353.0, "spin–orbit shift": 0.0, "PBE0-D3(BJ) zero-point energy": -3.7, "heating to 298 K": -0.7}, "PBE0-D3(BJ)_entropy_at_298_K_J_per_mol_K": 180, "ωB97M-V_Gibbs_energy_at_1_bar_kJ_per_mol": {"298 K": 295, "500 K": 257, "700 K": 219}, "D3(BJ)_dispersion's_part_of_PBE0's_value_kJ_per_mol": 13.9}, "the_broken_bond_in_PBE0-D3(BJ)": {"ligand": "CF3", "distances_Å": {"Zr–C": 2.346}, "bond_order": 0.64, "relaxed_force_constant_N_per_m": 148, "ligand's_intrinsic_charge_e": -0.51, "ligand's_Bader_charge_e": -0.71, "electronic_energy_to_part_the_unrelaxed_fragments_kJ_per_mol": 373, "their_relaxation_afterwards_kJ_per_mol": {"the rest": -8, "the ligand": -43}}, "ceilings_on_the_rate": {"method": "A rough ceiling, as no path was searched: the equilibrium constant, times the rate at which the two products would rejoin if every collision of hard spheres 5 Å across did so, and at most kT/h. A barrier to rejoining, a change of spin or the need to line up makes the real rate lower, perhaps by powers of ten. It's the forward rate alone, in the high-pressure limit, so a small molecule at a reactor's pressure can be far slower, and a surface far faster. The rates aren't checked against measurements, and an error of 10 kJ/mol changes one 8-fold at 300 °C. The methods share their entropies, whose error can be tenfold too, and isn't in the spread.", "200 °C": {"log10_of_the_rate_per_s": {"ωB97M-V": -19.2, "PBE0-D3(BJ)": -15.8, "r²SCAN-D4": -15.4, "ωB97M(2)": -18.5, "CCSD(T)": -18.2}, "spread_across_methods_in_powers_of_ten": 3.8, "in_ωB97M-V": {"set_by": "the products' parting", "ΔH_kJ_per_mol": 346, "log10_of_the_prefactor_of_exp(−ΔH/RT)_per_s": 19.0}}, "300 °C": {"log10_of_the_rate_per_s": {"ωB97M-V": -12.5, "PBE0-D3(BJ)": -9.7, "r²SCAN-D4": -9.4, "ωB97M(2)": -11.9, "CCSD(T)": -11.7}, "spread_across_methods_in_powers_of_ten": 3.1, "in_ωB97M-V": {"set_by": "the products' parting", "ΔH_kJ_per_mol": 344, "log10_of_the_prefactor_of_exp(−ΔH/RT)_per_s": 18.9}}, "400 °C": {"log10_of_the_rate_per_s": {"ωB97M-V": -7.8, "PBE0-D3(BJ)": -5.4, "r²SCAN-D4": -5.1, "ωB97M(2)": -7.3, "CCSD(T)": -7.1}, "spread_across_methods_in_powers_of_ten": 2.6, "in_ωB97M-V": {"set_by": "the products' parting", "ΔH_kJ_per_mol": 342, "log10_of_the_prefactor_of_exp(−ΔH/RT)_per_s": 18.8}}}, "species": [{"species": "Zr(CF3)(NMe2)3", "name": "tris(dimethylamido)(trifluoromethyl)zirconium", "formula": "C7H18F3N3Zr", "spin": "singlet", "starts_relaxed": {"by the learned potential": 32, "by DFT, until clearly higher": 1}, "in_PBE0-D3(BJ)": {"bonds_to_the_centre": [{"ligand": "CF3", "count": 1, "distances_Å": {"Zr–C": 2.346}, "bond_order": 0.64, "relaxed_force_constant_N_per_m": 148, "ligand's_intrinsic_charge_e": -0.51}, {"ligand": "NMe2", "count": 3, "distances_Å": {"Zr–N": 2.021}, "bond_order": 1.05, "relaxed_force_constant_N_per_m": 306, "ligand's_intrinsic_charge_e": -0.26}], "angles_degrees": {"C–Zr–N": [104], "N–Zr–N": [114]}, "centre's_charge_e": {"intrinsic": 1.29, "Bader": 2.32}, "dipole_moment_D": 4.82, "highest_filled_level_eV": -6.44, "orbital_gap_eV": 5.99, "zero_point_energy_kJ_per_mol": 675.4, "entropy_at_298_K_J_per_mol_K": 610, "strongest_harmonic_infrared_bands_[cm⁻¹,km/mol]": [[975, 326], [1016, 435], [1163, 156], [2981, 472], [3026, 171]], "atoms_Å": "Zr 0.000 0.000 0.000; F 1.074 2.615 1.404; C 1.060 1.273 1.662; F 2.371 0.942 1.859; F 0.482 1.161 2.895; C 1.780 -2.240 0.422; N 0.375 -1.913 0.532; C -0.415 -2.999 1.046; H 2.361 -1.375 0.075; H 1.958 -3.060 -0.287; H 2.205 -2.528 1.391; H -0.082 -3.301 2.049; H -1.466 -2.714 1.112; H -0.350 -3.884 0.400; C 1.812 -0.038 -2.641; N 0.902 0.578 -1.713; C 0.606 1.954 -2.044; H 2.773 0.492 -2.676; H 2.008 -1.074 -2.360; H 1.404 -0.043 -3.661; H 1.514 2.568 -2.073; H -0.051 2.409 -1.290; H 0.100 2.046 -3.015; C -2.540 0.101 1.381; N -1.944 0.533 0.136; C -2.851 1.288 -0.686; H -1.808 -0.429 2.006; H -3.386 -0.580 1.220; H -2.895 0.951 1.977; H -2.367 1.592 -1.616; H -3.202 2.194 -0.174; H -3.739 0.698 -0.952"}}, {"species": "Zr(NMe2)3", "name": "tris(dimethylamido)zirconium", "formula": "C6H18N3Zr", "spin": "doublet", "⟨S²⟩_in_ωB97M-V": 0.752, "starts_relaxed": {"by the learned potential": 32, "by DFT, until clearly higher": 1}, "in_PBE0-D3(BJ)": {"bonds_to_the_centre": [{"ligand": "NMe2", "count": 3, "distances_Å": {"Zr–N": 2.038}, "bond_order": 1.01, "relaxed_force_constant_N_per_m": 280, "ligand's_intrinsic_charge_e": -0.32}], "angles_degrees": {"N–Zr–N": [120]}, "centre's_charge_e": {"intrinsic": 0.97, "Bader": 1.82}, "centre's_intrinsic_spin_population": 1.06, "dipole_moment_D": 0.15, "highest_filled_level_eV": -3.89, "orbital_gap_eV": 3.01, "zero_point_energy_kJ_per_mol": 639.4, "entropy_at_298_K_J_per_mol_K": 526, "strongest_harmonic_infrared_bands_[cm⁻¹,km/mol]": [[549, 135], [982, 383], [1288, 153], [2968, 727], [3006, 228]], "atoms_Å": "Zr 0.000 0.000 0.000; C 1.768 2.464 -0.883; N 0.737 1.900 -0.054; C 0.171 2.877 0.843; H 2.158 1.722 -1.584; H 1.389 3.305 -1.481; H 2.613 2.841 -0.289; H 0.935 3.313 1.503; H -0.584 2.424 1.495; H -0.311 3.705 0.303; C -2.217 -1.719 1.071; N -1.838 -0.353 0.808; C -2.877 0.574 1.168; H -1.401 -2.409 0.830; H -3.095 -2.025 0.484; H -2.457 -1.877 2.132; H -3.108 0.536 2.243; H -2.591 1.600 0.924; H -3.810 0.362 0.627; C 2.380 -1.300 -1.291; N 0.989 -1.499 -0.965; C 0.509 -2.780 -1.409; H 2.557 -1.315 -2.376; H 3.017 -2.074 -0.840; H 2.740 -0.338 -0.911; H -0.555 -2.899 -1.192; H 0.632 -2.901 -2.495; H 1.046 -3.610 -0.926"}}, {"species": "CF3", "name": "trifluoromethyl radical", "formula": "CF3", "smiles": "F[C](F)F", "spin": "doublet", "⟨S²⟩_in_ωB97M-V": 0.752}], "run_times": ["search over shapes, conformers and spins, with the learned potential OrbMol-v2, 3 runs (4 to 32 atoms): 13 to 353 s each on 4 vCPUs (AMD EPYC).", "PBE0-D3(BJ) relaxations and vibrations, in the DFT code, 2 runs (28 to 32 atoms): 262 to 529 s each on 16 vCPUs (AMD EPYC).", "single points in four functionals, with PBE0's charges and bond orders, in the DFT code, 2 runs (28 to 32 atoms): 202 to 274 s each on 16 vCPUs (AMD EPYC).", "PBE0-D3(BJ) relaxations and vibrations, in the DFT code (4 atoms): 25 s on 4 vCPUs (AMD EPYC).", "single points in four functionals, with PBE0's charges and bond orders, in the DFT code (4 atoms): 10 s on 4 vCPUs (AMD EPYC).", "PBE0 single points without and with spin–orbit coupling, in the DFT code (32 atoms): 38 s on 16 vCPUs (AMD EPYC).", "CCSD(T) in a triple-zeta basis, and MP2 in a quadruple-zeta one, in the DFT code, 2 runs (28 to 32 atoms): 67 to 113 s each on one H200.", "PBE0 single points without and with spin–orbit coupling, in the DFT code (28 atoms): 133 s on 8 vCPUs (AMD EPYC).", "PBE0 single points without and with spin–orbit coupling, in the DFT code (4 atoms): 5 s on 4 vCPUs (AMD EPYC).", "CCSD(T) in a triple-zeta basis, and MP2 in a quadruple-zeta one, in the DFT code (4 atoms): 17 s on 4 vCPUs (AMD EPYC).", "PBE0-D3(BJ) single points of the two unrelaxed fragments, in the DFT code (28 atoms): 41 s on 8 vCPUs (AMD EPYC)."]}